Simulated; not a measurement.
{"formula": "Mg4TiIn5", "space_group": "P4/mmm", "property": "magnetic ordering temperature, exchange couplings and magnons", "method": {"name": "r²SCAN linear response, with a classical Monte Carlo", "program": "The DFT code and UppASD 6.0.2"}, "notes": ["The spins are turned slightly, with all the electrons free to relax, and the energy is mapped on E = −Σ J e·e over pairs of unit vectors, so a positive J favours parallel spins.", "The model leaves out anisotropy, which can hold a collinear order against a small gain.", "The Curie–Weiss temperature is much rougher than an ordering temperature, and can have the wrong sign where couplings compete.", "A coupling's neighbours are the number of such pairs that an atom of its first site has, on average.", "The remaining notes are on the crystal's structure and ground state.", "r²SCAN can give a metal moments that are too large, or that the real one lacks, and can choose the wrong order."], "caution": "Some of these results are doubtful; see the notes after them.", "structure": {"cell": {"a": 3.146, "c": 22.079}, "sites": [["Mg", "2g", 0, 0, 0.1943], ["Mg", "2g", 0, 0, 0.3986], ["Ti", "1a", 0, 0, 0], ["In", "1d", 0.5, 0.5, 0.5], ["In", "2h", 0.5, 0.5, 0.0933], ["In", "2h", 0.5, 0.5, 0.2967]], "relaxed_in": "r²SCAN", "starting_structure": "a calculated one from the Alexandria database"}, "values": {"neel_temperature_K": null, "mean_field_temperature_K": null, "curie_weiss_temperature_K": -91, "model_keeps_the_order": false, "magnon_bandwidth_meV": null, "mean_spins_with_what_they_induce_μB": {"Ti": 1.24}, "chief_couplings": [{"pair": "Ti–Ti", "distance_Å": 3.15, "neighbours": 2, "spins": "opposed", "J_meV": -29.5}, {"pair": "Ti–Ti", "distance_Å": 3.15, "neighbours": 2, "spins": "parallel", "J_meV": 17.8}, {"pair": "Ti–Ti", "distance_Å": 4.45, "neighbours": 4, "spins": "opposed", "J_meV": -0.5}, {"pair": "Ti–Ti", "distance_Å": 6.29, "neighbours": 2, "spins": "parallel", "J_meV": 2.1}, {"pair": "Ti–Ti", "distance_Å": 6.29, "neighbours": 2, "spins": "parallel", "J_meV": -0.6}, {"pair": "Ti–Ti", "distance_Å": 7.04, "neighbours": 4, "spins": "opposed", "J_meV": 1.4}, {"pair": "Ti–Ti", "distance_Å": 7.04, "neighbours": 4, "spins": "parallel", "J_meV": -0.8}, {"pair": "Ti–Ti", "distance_Å": 9.44, "neighbours": 2, "spins": "opposed", "J_meV": 2.0}, {"pair": "Ti–Ti", "distance_Å": 9.44, "neighbours": 2, "spins": "parallel", "J_meV": -0.3}]}, "ground_state": {"method": "r²SCAN", "program": "dft", "energy_above_hull_meV_per_atom": 39, "magnetic_order": "antiferromagnetic"}, "notes_on_the_results": {"notes": ["In this calculation it is a metal.", "All of one atom's couplings add up to: Ti +88.8 meV. In such a sum each counts as positive where it favours this order. The model fades them out between 12 and 24 Å, and each sum is of the faded ones, though the chief couplings are given whole. Pairs that the crystal's symmetry relates have different couplings in this order, which no Heisenberg model on a rigid lattice would give. The couplings are therefore averaged for all but the magnons, and then add up to: Ti +4.73 meV. In the model, parallel spins lie 14 meV per spin above this order, with the structure held.", "Cooled in UppASD, the model ends in a spiral or canted state, 8.6 meV per spin below this order. That gain is 78.3% of the cooled state's energy. In that state the Ti–Ti pairs at 3.15 Å that are parallel in this order have a mean cosine of −0.50, and the Ti–Ti pairs at 8.90 Å that are parallel in this order have a mean cosine of −0.50.", "In a classical Monte Carlo (UppASD) the cooled state orders at 38 K, against 84 K in mean field. Since that state isn't the collinear order that was calculated, neither of its temperatures is given as a value. Couplings from small turns may not hold so far from the calculated order, so they suggest only that turning some spins would lower it. In one direction its order has next to no stiffness, since its layers or chains are hardly coupled or since couplings cancel, and a lone layer or chain of such spins never quite orders. So the Monte Carlo's figure is only an estimate: the temperature at which the order spreads across the finite sample that was simulated, or across one of its layers. Whether and where the real crystal orders would depend on its anisotropy and on quantum fluctuations, which are left out. In at least one direction its spins are joined only by pairs over 18 Å apart, whose couplings the model mostly or wholly fades out, so the metal's own may be stronger.", "The response is on a k-mesh of 252 points, with a smearing of 0.1 eV.", "A metal's distant couplings converge slowly. In our test on 142 metals of up to 16 atoms, by the force theorem, a k-mesh 1.5 times as fine, with the couplings faded out by 36 Å, changed the mean-field temperature by a median 1%. It changed those stiffnesses and magnon speeds that we would give as values by a median 3%, and one in ten by over 14%, and it reversed the order's stability against small turns in 9 of the metals."]}, "run_times": {"this_property": ["r²SCAN single point (20 atoms, 45 k-points, spin-polarised, light settings): 24 s on 4 vCPUs (AMD EPYC).", "r²SCAN single point with exchange couplings (20 atoms, 252 k-points, spin-polarised): 14 min on 16 vCPUs (Intel Xeon).", "UppASD, classical Heisenberg Monte Carlo temperature scan with the model's ground state and spin waves (2 spins and 234 couplings per cell, supercells of some thousands of spins): 4.8 min on 2 vCPUs (AMD EPYC).", "Together these used 4.0 vCPU-hours."]}}